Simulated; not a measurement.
{"formula": "MnFe3Al", "space_group": "P2_1/c", "property": "electric field gradients and quadrupole couplings", "method": {"name": "r²SCAN", "program": "dft", "known_error": "In our tests on 74 crystals, none a known magnet or with a U, 83 quadrupole couplings lay typically 10% from the measured ones, but small ones can be far off, and in four salts with nearly degenerate d orbitals Fe's Mössbauer splittings were mostly 1.6 to 3 times too large."}, "notes": ["The gradients are for atoms at rest. Vzz is the tensor's principal value of largest size. A coupling is the size of eQVzz/h, for the isotope's tabulated quadrupole moment Q (Stone, IAEA, INDC(NDS)-0833, 2021). A site's number counts its element's sites in the structure's order.", "At Mn, Fe1, Fe2 and Fe3, a coarser mesh of k-points may change the gradient by up to a quarter, or by 0.04 × 10²¹ V/m² where it is small.", "The gradients are those of the magnetic state, whose order, uneven filling of the orbitals or slight distortion can give a site a gradient or an asymmetry that the structure's symmetry forbids. Where it makes a site's atoms differ, the largest is given. An NQR line leaves out the hyperfine field of that order, which would split it.", "The remaining notes are on the crystal's structure and ground state.", "r²SCAN puts the magnetic metals Cr, Fe and Co too low in energy beside many of their compounds, so one that has been made can seem unstable, most of all where that element is among its competing phases.", "r²SCAN can give a metal moments that are too large, or that the real one lacks, and can choose the wrong order."], "caution": "Some of these results are doubtful; see the notes after them.", "values": {"sites": {"Mn": {"Vzz_1e21_V_per_m2": -2.28, "asymmetry": 0.38, "isotope": "55Mn", "quadrupole_coupling_size_MHz": 18.2, "highest_NQR_line_MHz": 5.32}, "Fe1": {"Vzz_1e21_V_per_m2": -3.08, "asymmetry": 0.93}, "Fe2": {"Vzz_1e21_V_per_m2": 2.64, "asymmetry": 0.92}, "Fe3": {"Vzz_1e21_V_per_m2": -3.18, "asymmetry": 0.99}, "Al": {"Vzz_1e21_V_per_m2": 0.92, "asymmetry": 0.43, "Vzz_axis": "towards a neighbouring Al", "isotope": "27Al", "quadrupole_coupling_size_MHz": 3.26, "highest_NQR_line_MHz": 0.946}}}, "structure": {"cell": {"a": 4.804, "b": 8.342, "c": 7.146, "beta": 118.49}, "sites": [["Mn", "4e", 0.2185, 0.1269, 0.1551], ["Fe", "4e", 0.0082, 0.6251, 0.7551], ["Fe", "4e", 0.1635, 0.6215, 0.1405], ["Fe", "4e", 0.4097, 0.1124, 0.5581], ["Al", "4e", 0.3953, 0.6393, 0.5458]], "relaxed_in": "r²SCAN", "starting_structure": "a calculated one from the Alexandria database"}, "ground_state": {"method": "r²SCAN", "program": "dft", "energy_above_hull_meV_per_atom": 66, "magnetic_order": "ferromagnetic"}, "notes_on_the_results": {"notes": ["By Löwdin's projections, Al's p orbital along the axis of Vzz holds 0.89 electrons, and the two across it 0.98 each on average. These counts move charge from anions to cations, so they compare only between sites with like neighbours, and to about 0.03 electron. In our tests an imbalance of under 0.2 electron followed the gradient poorly.", "Where the asymmetry is near 1, Vzz's sign and axis say little."]}, "run_times": {"this_property": ["r²SCAN single point with electric field gradients, 2 runs (20 atoms, spin-polarised): 85 s (350 k-points) and 3.8 min (780 k-points) on 16 vCPUs (AMD EPYC).", "r²SCAN single point (20 atoms, 350 k-points, spin-polarised): 2.1 min on 16 vCPUs (AMD EPYC).", "Together these used 1.9 vCPU-hours."]}}